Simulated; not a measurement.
{"formula": "C12H32CaO19", "space_group": "C2", "property": "Bader charges", "method": {"name": "r²SCAN+rVV10, with Bader's analysis of the density", "program": "our DFT code", "known_error": "In our tests on over 100 crystals, our DFT code's and VASP's mean charges of an element differed by 0.01 e in the median, and by about 0.3 e at most, in perchlorates, where our DFT code's match a calculation with all the electrons."}, "notes": ["Sites are numbered by element in the order of the structure's list, and are given only where an element's atoms differ by 0.05 e or more.", "A Bader charge is not an oxidation state: in a salt it's usually smaller, and in an alloy it also counts how the atoms share the space.", "Our own script averages the atoms' charges, and gives any maximum of the density on a bond between two like atoms of a non-metal or metalloid to those atoms.", "The remaining notes are on the crystal's structure and ground state.", "In a crystal of molecules, the gap in r²SCAN+rVV10 was typically 35 to 45% narrower than by G₀W₀ in our tests."], "caution": "The crystal's structure or ground state is in some doubt; see the notes after the results.", "structure": {"cell": {"a": 12.46, "b": 7.601, "c": 10.568, "beta": 94.82}, "sites": [["Ca", "2a", 0, 0.0105, 0], ["H", "4c", 0.0189, 0.9114, 0.2618], ["H", "4c", 0.0623, 0.2538, 0.3275], ["H", "4c", 0.0506, 0.3938, 0.9583], ["H", "4c", 0.001, 0.6102, 0.6219], ["H", "4c", 0.0854, 0.314, 0.5514], ["H", "4c", 0.0918, 0.5318, 0.7136], ["H", "4c", 0.1076, 0.9215, 0.7743], ["H", "4c", 0.1, 0.4957, 0.2105], ["H", "4c", 0.1199, 0.6739, 0.9744], ["H", "4c", 0.1593, 0.5176, 0.4425], ["H", "4c", 0.1881, 0.1451, 0.354], ["H", "4c", 0.1588, 0.012, 0.5597], ["H", "4c", 0.2012, 0.2136, 0.7095], ["H", "4c", 0.1758, 0.8144, 0.4075], ["H", "4c", 0.2261, 0.2006, 0.9348], ["H", "4c", 0.2187, 0.293, 0.1454], ["C", "4c", 0.1385, 0.2517, 0.3868], ["C", "4c", 0.1968, 0.4252, 0.3798], ["C", "4c", 0.1853, 0.5027, 0.2457], ["C", "4c", 0.2141, 0.7729, 0.1137], ["C", "4c", 0.2165, 0.6979, 0.2477], ["C", "4c", 0.2533, 0.466, 0.8843], ["O", "2a", 0, 0.3202, 0], ["O", "4c", 0.0382, 0.9751, 0.7876], ["O", "4c", 0.0586, 0.5249, 0.6267], ["O", "4c", 0.1207, 0.213, 0.5152], ["O", "4c", 0.1106, 0.7526, 0.0465], ["O", "4c", 0.1538, 0.5023, 0.8703], ["O", "4c", 0.1432, 0.7904, 0.3212], ["O", "4c", 0.173, 0.0793, 0.1039], ["O", "4c", 0.1937, 0.8965, 0.5733], ["O", "4c", 0.2491, 0.4113, 0.162]], "relaxed_in": "r²SCAN+rVV10", "starting_structure": "a measured one from the Crystallography Open Database"}, "values": {"mean_charges_e": {"Ca": 1.67, "H": 0.41, "C": 0.71, "O": -1.23}, "charges_of_unlike_sites_e": {"H1": 0.63, "H2": 0.05, "H3": 0.63, "H4": 0.59, "H5": 0.63, "H6": 0.63, "H7": 0.63, "H8": 0.04, "H9": 0.63, "H10": 0.05, "H11": 0.04, "H12": 0.64, "H13": 0.07, "H14": 0.63, "H15": 0.09, "H16": 0.63, "C1": 0.5, "C2": 0.5, "C3": 0.52, "C4": 0.49, "C5": 0.51, "C6": 1.72, "O1": -1.27, "O2": -1.27, "O3": -1.22, "O4": -1.19, "O5": -1.2, "O6": -1.3, "O7": -1.2, "O8": -1.29, "O9": -1.19, "O10": -1.19}, "mean_basin_volumes_Å3": {"Ca": 11.8, "H": 3.3, "C": 5.9, "O": 16.1}}, "ground_state": {"method": "r²SCAN+rVV10", "program": "our DFT code", "energy_above_hull_meV_per_atom": 148, "magnetic_order": "none"}, "notes_on_the_results": {"notes": ["The remaining notes are on the crystal's structure and ground state.", "The crystal's relaxation moved far from the starting structure.", "Started from a learned potential's guess instead, DFT relaxes the crystal into another form, with space group C2 and 7.84 Å³ per atom, which is 5 meV per atom lower, and which the energy above the hull doesn't count."]}, "run_times": {"this_property": ["Our DFT code, r²SCAN+rVV10 single point with Bader charges (64 atoms, 75 k-points): 38 s on 16 vCPUs (AMD EPYC)."]}}